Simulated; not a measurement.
{"fragment": "CH3C(CH2)(CH3)N", "formula": "C4H8N", "covered_by": "N*, 9 in the cell, or 7.3 a nm²", "face": "tetragonal MoSi₂(112)", "about": "Part of a network of reactions for the thermal atomic layer deposition of MoSi2 on itself. The slab was cut from the crystal at rev-vdW-DF2's lattice (a = 3.215, c = 7.867 Å), and is 8.3 Å thick, with its lowest 57% of atoms held and Si outermost. In rev-vdW-DF2 it had the lowest surface energy of 19 endings of 9 low-index faces that aren't polar, each in its smallest cell, at chemical potentials midway between those of the film's equilibria with its two neighbouring solids. In rev-vdW-DF2's tests of this slab with Cl, CO and an adatom, a finer k-mesh than the energies' moved an energy of adsorption by up to 0.02 eV (1.8%), a wider cell (where the site was the same) by 0.03 eV (2.3%), and more held layers by 0.09 eV (7.4%), where the percentages are of those energies' mean size. Its outer atoms shift off their symmetric places, in patterns that lie within 0.02 eV a cell of one another. The film is taken to be this form of the crystal, though it may grow in another, or be amorphous.", "method": "Plane-wave PAW DFT in our DFT code. rev-vdW-DF2 made the structures and vibrations, from starts that learned potentials proposed, and r²SCAN+rVV10, optB88-vdW and RPBE are single points on those structures. optB88-vdW is close kin to rev-vdW-DF2, so their agreement shows little. RPBE has no dispersion, so it binds large fragments too weakly, to the slab and to each other. A star marks what is adsorbed. Energies are electronic, with no zero-point energy unless they say so. PET-MAD ran with D3 dispersion. The slab is Mo24Si60, with its lowest 48 atoms held, in a cell of 1.24 nm² by 25 Å, with a dipole correction. Its k-mesh is 2×2 shifted for structures and 3×3 for energies, which are extrapolated from a Gaussian smearing of 0.2 eV. Each energy had a search for lower electronic states. rev-vdW-DF2's also tested for a magnet, and the other methods have spin only where it found one. In a bond or a structure the slab's atoms are marked (s) and the layer's (l), and z is from the slab's highest atom under the layer alone. Atoms count as bonded within 1.22 times the sum of their covalent radii plus 0.1 Å, and hollows of different stacking aren't told apart. Wavenumbers are with the slab held still, so by the reduced mass the stretch of a bond to one of its atoms is too low, by up to about half where that atom is much the lighter. The layer is held still too, so the stretch of a heavy atom's bond to one of its light atoms can be several times too low. The layer's copies are spectators, and whatever the equation names is added to them. Every structure has that same count, which stay whole on the slab but are arranged anew, and its energy is taken against the layer alone, as its own search arranged it, which needn't be the lowest way. What is added can squeeze the spectators into the rest of a small cell, which can cost more than on a wide face at this coverage. Only a metal atom that is added, bare or in a complex, may bond to spectators, and not if one of its ligands is their like. Any other bond to one counts as another species, and so as another step. Whether such a layer would form, or last at a process's temperature, isn't tested here.", "the_layer_alone_in_rev-vdW-DF2": {"copies_by_their_bonds": {"N to 1 Mo and 2 Si": 7, "N to 3 Si": 2}, "it_rebuilds_the_face": "It moves atoms of the slab by up to about 1.4 Å."}, "known_errors": ["Against 9 binding energies of H, O and small molecules on Ru, Rh and Ir, derived from measurements, the mean absolute error was 0.33 eV (29% of the mean size) in rev-vdW-DF2, 0.49 (43%) in r²SCAN+rVV10, 0.33 (29%) in optB88-vdW and 0.29 (25%) in RPBE. In rev-vdW-DF2, all of them were too strong. RPBE's error is mostly that of NH₃ and two alkanes, which it binds too weakly or not at all. In rev-vdW-DF2, 7 differences between them of over 0.2 eV (0.61 on average) were 25% off, and 100% had the right sign. So rev-vdW-DF2 missed our pass mark (0.2 eV and 25%, with differences under 50% off and 85% right in sign). Trends between faces are barely tested. No measured case had a halogen, a precursor or a large ligand, or was on Mo or a compound.", "That check is of clean faces. Among spectators only two values were checked, water's binding among O on Ru and CO's barrier to burning among O on Rh (with 0.44 of a layer, against the measured 0.5), and the mean absolute error was 0.18 eV (20% of the mean size) in rev-vdW-DF2, 0.33 (37%) in r²SCAN+rVV10, 0.18 (21%) in optB88-vdW and 0.27 (30%) in RPBE. These are too few for a pass.", "A lower arrangement may exist. A fragment that is no step's reactant has seldom had such a start.", "Of 161 random states and tops on covered faces, a search twice as long from another seed found one lower by over 0.1 eV for 29 (18%), by 1.12 eV at most, and only a higher one for 25. It found one for 1 of the 2 that had none.", "In 14 random cases with no spin in the narrower cells, VASP's r²SCAN+rVV10 gave the saddles' heights over their two ends within 0.008 eV of this program's on average (1.0% of their mean size), and 0.04 eV at worst."], "search": "The learned potential PET-MAD relaxed 68 starts, and then 48 changes to the lowest. Some were set aside, as it bonded to a spectator (12 starts); it broke up (12 starts). Another learned potential relaxed the lowest again. DFT relaxed 2 of the proposed structures.", "reaction": "4 CH4(g) + NH3(g) → CH3C(CH2)(CH3)N* + 5.5 H2(g)", "its_energy_eV": {"covered": {"rev-vdW-DF2": 1.77, "r²SCAN+rVV10": 1.93, "optB88-vdW": 1.51, "RPBE": 3.82, "range": "2.31 eV, 102% of their mean size (0.42 eV without RPBE)", "signs": "agree"}, "clean": {"rev-vdW-DF2": 1.82, "r²SCAN+rVV10": 2.16, "optB88-vdW": 1.72, "RPBE": 3.68}}, "rise_from_the_clean_face_eV": {"rev-vdW-DF2": -0.05, "r²SCAN+rVV10": -0.23, "optB88-vdW": -0.2, "RPBE": 0.15, "range": "0.38 eV, 241% of their mean size (0.18 eV without RPBE)", "signs": "differ, but only by RPBE's"}, "in_rev-vdW-DF2": {"bonded": "C to 1 Si; N to 2 Si", "bonded_on_the_clean_face": "C to 1 Si; N to 1 Mo and 2 Si", "bonds_to_the_slab_Å": {"C1–Si(s)": [1.9], "N13–Si(s)": [1.73, 1.79]}, "own_bonds_Å": {"C1–C4": 1.55, "C4–C5": 1.54, "C4–C9": 1.53, "C4–N13": 1.49}, "bader_charge_e": -2.1, "bader_charges_e": {"C1": -0.69, "C4": 0.36, "C5": 0.02, "C9": 0.01, "N13": -1.85}, "work_function_eV": {"the_layer_alone": 5.13, "with_it": 4.57}, "to_the_nearest_spectators_Å": ["H3–N(l) 2.48", "N13–N(l) 2.84", "H11–N(l) 2.99"], "structure_Å": "C1 0.00 0.00 1.43; H2 -0.57 0.34 2.32; H3 0.81 0.73 1.30; C4 0.58 -1.41 1.73; C5 -0.45 -2.22 2.55; H6 -0.64 -1.74 3.52; H7 -1.41 -2.29 2.01; H8 -0.07 -3.24 2.73; C9 1.87 -1.27 2.54; H10 2.28 -2.26 2.79; H11 2.64 -0.71 1.98; H12 1.67 -0.73 3.48; N13 0.85 -2.18 0.49; Si(s) -1.18 0.23 -0.03; Si(s) -0.34 -2.65 -0.69; Si(s) 2.30 -3.02 -0.13; N(l) 1.15 2.90 0.14; N(l) 2.10 -4.71 0.19; N(l) 3.53 1.56 0.24"}, "doubts": ["Some of these results are doubtful; see the notes after them."], "notes_on_the_results": {"doubts": ["CH3C(CH2)(CH3)N*, with the layer, moves an atom of the slab by about 1.31 Å, so it doesn't simply lie on the face as that was cut.", "CH3C(CH2)(CH3)N* on the clean face moves an atom of the slab by 0.76 Å, so it doesn't simply lie on the face as that was cut."]}, "run_times": ["a search for a fragment's layers with the learned potential PET-MAD (102 atoms): 1,936 s on 16 vCPUs (AMD EPYC).", "anneals by molecular dynamics, and relaxations with a learned potential, and not DFT (93 atoms): 38 s on one shared H100.", "relaxations with a learned potential, and not DFT, 2 runs (93 to 106 atoms): 1 to 2 s each on one shared H100.", "rev-vdW-DF2 relaxation of a slab in our DFT code, 7 runs (93 to 106 atoms): 66 to 324 s each on 16 vCPUs (AMD EPYC, Intel Xeon).", "rev-vdW-DF2 single point on a slab in our DFT code, with a search for lower electronic states, 5 runs (93 to 106 atoms): 15 to 586 s each on 16 vCPUs (AMD EPYC, Intel Xeon).", "a search for a fragment's poses with the learned potential PET-MAD (97 atoms): 769 s on 16 vCPUs (AMD EPYC).", "a search for a fragment's poses among spectators with the learned potential PET-MAD (106 atoms): 411 s on 16 vCPUs (AMD EPYC).", "r²SCAN+rVV10 single point on a slab in our DFT code, with a search for lower electronic states, 2 runs (93 to 106 atoms): 139 to 410 s each on 16 vCPUs (AMD EPYC, Intel Xeon).", "optB88-vdW single point on a slab in our DFT code, with a search for lower electronic states, 2 runs (93 to 106 atoms): 58 to 96 s each on 16 vCPUs (AMD EPYC).", "RPBE single point on a slab in our DFT code, with a search for lower electronic states, 2 runs (93 to 106 atoms): 28 to 73 s each on 16 vCPUs (AMD EPYC, Intel Xeon).", "rev-vdW-DF2 force constants of an adsorbate by finite differences in our DFT code, 3 runs (106 atoms): 502 to 1,260 s each on 16 vCPUs (Intel Xeon)."]}